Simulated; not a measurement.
{"formula": "NaPO2F2", "space_group": "P-1", "property": "effective masses", "method": {"name": "r²SCAN without spin–orbit coupling or phonons, as the bare bands' conductivity masses, averaged over each edge's carriers at 300 K", "program": "The DFT code and BoltzTraP2 26.3.1", "known_error": "We have no test on bands as narrow as its holes', whose masses depend strongly on the functional, and whose real carriers often hop as small polarons, while in our tests the electrons' masses of 12 semiconductors were 8% off HSE06's."}, "notes": ["A carrier's mass is the harmonic mean over directions.", "The distance to the next band is the least at one k-point, among the states within 0.1 eV of the edge.", "A density-of-states mass gives the effective density of states at 300 K, and can lie under the conductivity mass where a band isn't parabolic.", "Values are capped at 50 mₑ. A heavier mass is only rough, and the interpolation's noise can make it far too light.", "The remaining notes are on the crystal's structure and ground state.", "The gap in r²SCAN is typically 20 to 30% too narrow, by our tests."], "values": {"electron_mass_mₑ": 0.6, "electron_masses_by_direction_mₑ": {"at 20° from [110]": 0.57, "at 11° from the normal to the ab plane": 0.6, "at 15° from [1−10]": 0.62}, "electron_density_of_states_mass_mₑ": 0.59, "effective_density_of_conduction_states_at_300_K_per_cm3": 1.1e+19, "conduction_bottom_at": "Γ", "distance_to_the_next_conduction_band_eV": 2.26, "hole_mass_mₑ": 39, "hole_masses_by_direction_mₑ": {"at 8° from c": 18, "at 16° from b": "over 50", "at 8° from the normal to the bc plane": "over 50"}, "hole_density_of_states_mass_mₑ": 17, "effective_density_of_valence_states_at_300_K_per_cm3": 1.7e+21, "valence_top_at": "Γ", "distance_to_the_next_valence_band_eV": 0.1}, "structure": {"cell": {"a": 6.683, "b": 6.873, "c": 8.262, "alpha": 112.14, "beta": 96.3, "gamma": 96.64}, "sites": [["Na", "2i", 0.0694, 0.4032, 0.3013], ["Na", "2i", 0.3181, 0.8931, 0.5951], ["P", "2i", 0.0879, 0.876, 0.2088], ["P", "2i", 0.3806, 0.435, 0.6783], ["O", "2i", 0.0316, 0.9483, 0.7454], ["O", "2i", 0.1119, 0.7475, 0.3158], ["O", "2i", 0.2469, 0.5478, 0.6017], ["O", "2i", 0.4129, 0.2174, 0.5738], ["F", "2i", 0.0067, 0.7201, 1.0106], ["F", "2i", 0.3187, 0.4472, 0.8575], ["F", "2i", 0.3042, 0.9598, 0.1802], ["F", "2i", 0.4066, 0.4135, 0.2427]], "relaxed_in": "r²SCAN", "starting_structure": "a calculated one from the Open Quantum Materials Database"}, "ground_state": {"method": "r²SCAN", "program": "dft", "energy_above_hull_meV_per_atom": 0, "magnetic_order": "none"}, "notes_on_the_results": {"notes": ["Holes, whose edge lies at Γ: 18.4 mₑ at 8° from c, 50 at 16° from b and 490 at 8° from the normal to the bc plane, with a harmonic mean of 39.3. Their density-of-states mass, with all bands and valleys, is 16.6 mₑ. At the edge's own wavevector, the next band lies 0.17 eV lower. Among the states within 0.1 eV of the edge, that vertical distance falls to about 0.10 eV."]}, "run_times": {"this_property": ["r²SCAN single point with band energies, 5 runs (24 atoms, 36 k-points): from 10 s (bands at 245 k-points) to 22 s (bands at 320 k-points) on 16 vCPUs, summing to 75 s.", "BoltzTraP2, band interpolation and Boltzmann transport (24 atoms, 5 bands, 441 irreducible k-points): 6 s on 4 vCPUs (AMD EPYC).", "Together these used 20 vCPU-minutes."]}}